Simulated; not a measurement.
{"formula": "C12H12CdN4O5S", "space_group": "P-1", "property": "band gap under pressure", "method": {"name": "r²SCAN+rVV10, from cells of slightly less and more volume with the shape and atoms relaxed, at 0 K", "program": "dft", "known_error": "In our tests of r²SCAN on nine mostly stiff crystals without moments, the gap's dE/d ln V was on average 1.0 eV from the measured one and its dE/dP 7 meV per GPa, though a soft crystal's error per GPa can be many times that."}, "notes": ["Its molecules, chains or layers are only weakly bound to one another, so the modulus, and any slope per GPa, is rough.", "The remaining notes are on the crystal's structure and ground state.", "The gap in r²SCAN+rVV10 is typically 20 to 30% too narrow, by our tests."], "structure": {"cell": {"a": 7.525, "b": 10.51, "c": 10.694, "alpha": 103.72, "beta": 101.75, "gamma": 107.35}, "sites": [["Cd", "2i", 0.2168, 0.1329, 0.2398], ["C", "2i", 0.0277, 0.156, 0.4944], ["C", "2i", 0.1965, 0.5387, 0.6404], ["C", "2i", 0.1969, 0.3448, 0.0995], ["C", "2i", 0.2303, 0.4863, 0.0863], ["C", "2i", 0.2581, 0.8745, 0.161], ["C", "2i", 0.2638, 0.733, 0.1162], ["C", "2i", 0.275, 0.2203, 0.6753], ["C", "2i", 0.3011, 0.5359, -0.009], ["C", "2i", 0.3221, 0.6767, 0.0088], ["C", "2i", 0.3408, 0.2227, 0.5652], ["C", "2i", 0.3178, 0.7692, 0.7268], ["C", "2i", 0.3877, 0.588, 0.6435], ["O", "2i", 0.1121, 0.9864, 0.8633], ["O", "2i", 0.1494, 0.3235, 0.2031], ["O", "2i", 0.2184, 0.9131, 0.2702], ["O", "2i", 0.2234, 0.2565, 0.0116], ["O", "2i", 0.2929, 0.9545, 0.0903], ["N", "2i", 0.0766, 0.1785, 0.6279], ["N", "2i", 0.1546, 0.6549, 0.6926], ["N", "2i", 0.185, 0.183, 0.4528], ["N", "2i", 0.4618, 0.7322, 0.6976], ["H", "2i", 0.0235, 0.8421, 0.3195], ["H", "2i", 0.0295, 0.6543, 0.7176], ["H", "2i", 0.121, 0.8827, 0.5686], ["H", "2i", 0.0895, 0.4338, 0.6069], ["H", "2i", 0.1462, 0.0862, 0.913], ["H", "2i", 0.1675, 0.9518, 0.9335], ["H", "2i", 0.3362, 0.4712, 0.9122], ["H", "2i", 0.3486, 0.2434, 0.7802], ["H", "2i", 0.3814, 0.7379, 0.9488], ["H", "2i", 0.3282, 0.8749, 0.7749], ["H", "2i", 0.477, 0.5304, 0.6132], ["H", "2i", 0.4877, 0.2493, 0.559], ["S", "2i", 0.1892, 0.6135, 0.1977]], "relaxed_in": "r²SCAN+rVV10", "starting_structure": "a measured one from the Crystallography Open Database"}, "values": {"gap_slope_with_pressure_meV_per_GPa": -100, "gap_slope_with_log_volume_eV": 1.4, "least_direct_gap_slope_with_log_volume_eV": 1.4, "hydrostatic_bulk_modulus_GPa": 14.0}, "ground_state": {"method": "r²SCAN+rVV10", "program": "dft", "energy_above_hull_meV_per_atom": 203, "band_gap_eV": 3.03, "magnetic_order": "none"}, "notes_on_the_results": {"notes": ["With 2% less and more volume (steps of 0.02 in ln V), and the shape and atoms relaxed, the pressure changes by +0.30 and −0.26 GPa, which is a bulk modulus of 14.0 GPa. Each 1% of volume changes a by 0.44%, b by 0.13% and c by 0.45%, and the angles too.", "The r²SCAN+rVV10 gap changes by −28 meV when squeezed and by +28 meV when stretched, so dE/d ln V is 1.40 eV and dE/dP is −100.1 meV per GPa.", "The gap stays direct, so the least direct gap has nearly the same slope.", "The remaining notes are on the crystal's structure and ground state.", "Its volume ends 5% smaller than in the measured structure from which it began. The calculation leaves out thermal and zero-point expansion."]}, "run_times": {"this_property": ["r²SCAN+rVV10 relaxation in a fixed cell, 11 runs (70 atoms, 60 k-points): from 48 s (1 step) to 5.4 min (9 steps) on 16 vCPUs (Intel Xeon), summing to 34 min.", "r²SCAN+rVV10 single point with band energies, 3 runs (70 atoms, 18 k-points, bands at 65 k-points): 50 to 57 s each on 16 vCPUs (Intel Xeon), summing to 2.6 min.", "Together these used 9.8 vCPU-hours."]}}